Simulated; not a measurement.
{"formula": "CrRh5Zn2", "space_group": "I4/mmm", "property": "plasma frequency and Fermi velocity", "method": {"name": "r²SCAN", "program": "The DFT code and BoltzTraP2 26.3.1", "known_error": "In our tests on 28 metals, its plasma frequencies missed the measured ones by 13% in the median and were mostly too high, most of all in the magnets Fe and FeSn, at 1.7 and 2.6 times the measured."}, "notes": ["BoltzTraP2 interpolated the bands from 525 irreducible k-points. The sums over the Fermi surface are at 300 K, without spin–orbit coupling. The plasma frequency is Drude's, unscreened. All electrons are taken to have one mean free path λ, which isn't calculated. Correlations that make electrons heavier are left out.", "These are the figures of the magnetic order that is given, and can change much with that order.", "The remaining notes are on the crystal's structure and ground state.", "r²SCAN puts the magnetic metals Cr, Fe and Co too low in energy beside many of their compounds, so one that has been made can seem unstable, most of all where that element is among its competing phases.", "r²SCAN can give a metal moments that are too large, or that the real one lacks, and can choose the wrong order."], "values": {"plasma_frequency_eV": 4.4, "rms_fermi_velocity_1e5_m_per_s": 3.97, "resistivity_times_mean_free_path_1e-16_ohm_m2": 11.0, "lowest_plasma_frequency_eV": 3.86, "highest_plasma_frequency_eV": 4.64, "resistivity_times_mean_free_path_along_best_axis_1e-16_ohm_m2": 10.2, "resistivity_times_mean_free_path_along_worst_axis_1e-16_ohm_m2": 13.0, "spin_polarisation_of_current_percent": 30}, "structure": {"cell": {"a": 3.891, "c": 14.235}, "sites": [["Cr", "2a", 0, 0, 0], ["Rh", "2b", 0, 0, 0.5], ["Rh", "8g", 0, 0.5, 0.1257], ["Zn", "4e", 0, 0, 0.2495]], "relaxed_in": "r²SCAN", "starting_structure": "a calculated one from the Alexandria database"}, "ground_state": {"method": "r²SCAN", "program": "dft", "energy_above_hull_meV_per_atom": 46, "magnetic_order": "ferromagnetic"}, "notes_on_the_results": {"notes": ["The plasma frequency is 4.64 eV in the ab plane and 3.86 along c, with a root mean square of 4.40.", "The resistivity times λ is 10.2 × 10⁻¹⁶ Ω m² in the ab plane and 13.0 along c, with a harmonic mean of 11.0.", "The mean plasma frequency is 3.54 eV for the majority spin and 2.60 eV for the minority spin, which add in squares. In these sums the two spins have 0.41 and 0.23 states per eV and atom, with root-mean-square velocities of 4.00 and 3.93 × 10⁵ m/s. With one relaxation time, the current's spin polarisation is 30%, in favour of the majority spin."]}, "run_times": {"this_property": ["r²SCAN single point with band energies, 5 runs (8 atoms, 800 k-points, spin-polarised): from 14 s (bands at 180 k-points) to 26 s (bands at 525 k-points) on 16 vCPUs (AMD EPYC), summing to 94 s.", "BoltzTraP2, band interpolation and Boltzmann transport, 3 runs (8 atoms, 21 bands): from 10 s (87 irreducible k-points) to 14 s (525 irreducible k-points) on 4 vCPUs (AMD EPYC), summing to 36 s.", "Together these used 27 vCPU-minutes."]}}